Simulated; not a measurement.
{"formula": "Ca3Cu2Zn2As4", "space_group": "P-3m1", "property": "point defect", "of": {"defect": "As vacancy", "site": ["As", "2d", "1/3", "2/3", 0.3876]}, "method": {"name": "DD-RSH-CAM supercell at one k-point, with the atoms held where r²SCAN left them after a search in PBEsol, and corrected for its size", "program": "VASP 6.6.1, with our DFT code for the band gap and the permittivities, and pydefect 0.10.1 for the correction", "known_error": "Seven anion vacancies' levels were 0.2 eV from measured ones on average."}, "caution": "Some of these results are doubtful; see the notes after them.", "structure": {"cell": {"a": 4.155, "c": 14.911}, "sites": [["Ca", "1a", 0, 0, 0], ["Ca", "2c", 0, 0, 0.2661], ["Cu", "2d", "1/3", "2/3", 0.1347], ["Zn", "2d", "1/3", "2/3", 0.5616], ["As", "2d", "1/3", "2/3", 0.3876], ["As", "2d", "1/3", "2/3", 0.8669]], "relaxed_in": "r²SCAN", "starting_structure": "a calculated one from the Open Quantum Materials Database"}, "values": {"host_band_gap_eV": 0.77, "further_charges_may_be_stable": true}, "ground_state": {"method": "r²SCAN", "program": "our DFT code", "energy_above_hull_meV_per_atom": 0, "magnetic_order": "none"}, "notes_on_the_results": {"notes": ["Those differ slightly, which adds to the error of any difference between the runs, and can by itself fail a check.", "Charges from +3 to −1 were calculated, in a supercell of 77 atoms whose images lie 11.0 Å apart. There, at one mean-value k-point, away from Γ, VASP relaxed 13 defect structures with PBEsol, and then, with r²SCAN, the best at each charge that the defect held. A relaxation stops, often at its first step in the second functional, once it is predicted to gain under 4 meV more in the first or 8 meV in the second, and that gain is counted. One that runs out of steps may have up to 50 meV left. The size correction (after Kumagai and Oba) uses a static permittivity of 17 to 21 by axis, from our DFT code's perturbation theory with r²SCAN. That functional gives this crystal a direct gap of only 0.21 eV, so the permittivity is a rough one, from a coarse k-mesh that avoids the points of high symmetry. Of two sites it is on the one that is lowest at a charge of +3, by 1.42 eV in PBEsol. Its other charges were started only there, and on another site its levels may differ.", "VASP then ran DD-RSH-CAM on three of the defect's structures and on the perfect cell, with the atoms held. Those are the states that were stable in r²SCAN or might become so, and the hybrid hasn't tested any other charge. The valence-band top is the perfect cell's highest level, moved by r²SCAN's step from its k-point to the true top, and the gap of 0.8 eV is DD-RSH-CAM's by our DFT code. DD-RSH-CAM's share of exact exchange falls from 100% at short range to 8% at long range, which is the inverse of the crystal's electronic permittivity, and is half way between at 0.4 Å. In our tests DD-RSH-CAM gives Cu₂O its measured gap, but makes those of CuCl, CuBr and CuI 0.5 to 0.8 eV too wide.", "As the Fermi level rises through the gap, the defect's charge seems to go from +1 to 0, then −1. (+1/0) lies 0.40 eV above the valence-band top and 0.37 eV below the conduction-band bottom. (0/−1) lies 0.50 eV above the valence-band top and 0.26 eV below the conduction-band bottom.", "Counting from the valence-band top, the study from r²SCAN's energies, in HSE06's gap of 0.7 eV, has (+1/0) at 0.21 eV; (0/−1) at 0.40 eV. That puts (+1/0) 0.46 eV and (0/−1) 0.27 eV below HSE06's conduction-band bottom.", "At a charge of +1, its 4 nearest Zn (at first 2.52 to 2.59 Å away) move by up to 0.5 Å inwards, and its 3 nearest Ca (at first 3.01 Å away) move about 0.05 Å outwards. At a charge of 0, with one unpaired electron, its 4 nearest Zn (at first 2.52 to 2.59 Å away) move by 0.1 to 0.5 Å inwards, and its 3 nearest Ca (at first 3.01 Å away) move by under 0.05 Å on average. At a charge of −1, its 4 nearest Zn (at first 2.52 to 2.59 Å away) move by 0.1 to 0.6 Å inwards, and its 3 nearest Ca (at first 3.01 Å away) move by under 0.05 Å on average.", "Not every starting structure settled in the search for a distortion that traps an electron at a charge of +1, so a lower state at a charge of 0 may have been missed.", "The study in r²SCAN has these doubts, which the hybrid hasn't tested. A separate search, for the crystal's doping limits, found this defect lower, with a formation energy at the valence-band top of 2.82 eV at a charge of −2 and 3.10 eV at −3, though perhaps on another site. So a stable charge or a level may be missing or wrong here.", "The charge 0 is stable by only 0.05 eV, which is within this method's error, so it may not be stable at all.", "The remaining notes are on the crystal's structure and ground state.", "In r²SCAN, a gap as narrow as this crystal's is often half the real one, or less."]}, "run_times": {"this_property": ["Our DFT code, r²SCAN DFPT permittivity and Born charges with their ground state (11 atoms, 225 k-points, further k-points of its own for the field's response): 1.8 min on 16 vCPUs (AMD EPYC).", "Our DFT code, RPA@r²SCAN dielectric matrix at one q-point with its ground state (11 atoms, 4 k-points, 930 empty bands, 150 eV screening cutoff): 20 s on 16 vCPUs (AMD EPYC).", "Our DFT code, DD-RSH-CAM single point (11 atoms, 98 k-points): 65 s on 16 vCPUs (AMD EPYC).", "Our DFT code, DD-RSH-CAM's screened stand-in single point with band energies, 3 runs (11 atoms, 98 k-points): from 63 s to 2.1 min (both of those: bands at 1 k-point) on 16 vCPUs, summing to 4.5 min.", "Our DFT code, r²SCAN single point (11 atoms, 72 k-points): 8 s on 4 vCPUs (AMD EPYC).", "Our DFT code, HSE06 single point with band energies, 3 runs (11 atoms, 98 k-points): from 69 s (bands at 1 k-point) to 2.2 min (bands at 4 k-points) on 16 vCPUs (AMD EPYC), summing to 4.7 min.", "Our DFT code, r²SCAN single point with band energies (11 atoms, 98 k-points, bands at 4 k-points): 7 s on 4 vCPUs (AMD EPYC).", "Our DFT code, r²SCAN DFPT permittivity and Born charges with their ground state (11 atoms, 54 k-points): 3.0 min on 16 vCPUs (AMD EPYC).", "Our DFT code, r²SCAN DFPT Γ-point phonons with their ground state (11 atoms, 54 k-points): 8.1 min on 16 vCPUs (AMD EPYC).", "pydefect, finite-size charge corrections, 14 runs: 2 to 3 s each on 4 vCPUs, summing to 31 s.", "Its runs, timed or not, include those on the perfect crystal, and the semilocal search for the defect's structures."]}}